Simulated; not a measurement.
{"formula": "LaRu2B2", "space_group": "Fddd", "property": "plasma frequency and Fermi velocity", "method": {"name": "r²SCAN", "program": "The DFT code and BoltzTraP2 26.3.1", "known_error": "In our tests on 28 metals, its plasma frequencies missed the measured ones by 13% in the median and were mostly too high, most of all in the magnets Fe and FeSn, at 1.7 and 2.6 times the measured."}, "notes": ["BoltzTraP2 interpolated the bands from 240 irreducible k-points. The sums over the Fermi surface are at 300 K, without spin–orbit coupling. The plasma frequency is Drude's, unscreened. All electrons are taken to have one mean free path λ, which isn't calculated. Correlations that make electrons heavier are left out."], "structure": {"origin_choice": 2, "cell": {"a": 6.502, "b": 9.17, "c": 10.144}, "sites": [["La", "8a", 0.125, 0.125, 0.125], ["Ru", "16g", 0.125, 0.125, 0.4883], ["B", "16f", 0.125, 0.4471, 0.125]], "relaxed_in": "r²SCAN", "starting_structure": "a calculated one from the Open Quantum Materials Database"}, "values": {"plasma_frequency_eV": 2.76, "rms_fermi_velocity_1e5_m_per_s": 3.39, "resistivity_times_mean_free_path_1e-16_ohm_m2": 24.6, "lowest_plasma_frequency_eV": 2.09, "highest_plasma_frequency_eV": 3.09, "resistivity_times_mean_free_path_along_best_axis_1e-16_ohm_m2": 19.7, "resistivity_times_mean_free_path_along_worst_axis_1e-16_ohm_m2": 34.8}, "ground_state": {"method": "r²SCAN", "program": "dft", "energy_above_hull_meV_per_atom": 0, "magnetic_order": "none"}, "notes_on_the_results": {"notes": ["The plasma frequency is 3.09 eV along c, 2.99 along b and 2.09 along a, with a root mean square of 2.76.", "The resistivity times λ is 19.7 × 10⁻¹⁶ Ω m² along c, 23.4 along b and 34.8 along a, with a harmonic mean of 24.6."]}, "run_times": {"this_property": ["r²SCAN single point with band energies, 3 runs (10 atoms, 7×7×7 k-mesh): from 5 s (bands at 240 k-points) to 13 s (bands at 99 k-points) on 16 vCPUs, summing to 26 s.", "BoltzTraP2, band interpolation and Boltzmann transport, 2 runs (10 atoms, 7 bands): 4 s (99 irreducible k-points) and 4 s (240 irreducible k-points) on 4 vCPUs (AMD EPYC).", "Together these used 7.5 vCPU-minutes."]}}